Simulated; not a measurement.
{"formula": "Mg14NiCoO16", "space_group": "P4/mmm", "property": "electric field gradients and quadrupole couplings", "method": {"name": "r²SCAN+U (U = 2.4 eV on Ni and 2.3 eV on Co)", "program": "our DFT code", "known_error": "In our tests on 74 crystals, none a known magnet or with a U, 83 quadrupole couplings lay typically 10% from the measured ones, but small ones can be far off, and in four salts with nearly degenerate d orbitals Fe's Mössbauer splittings were mostly 1.6 to 3 times too large."}, "notes": ["The gradients are for atoms at rest. Vzz is the tensor's principal value of largest size. A coupling is the size of eQVzz/h, for the isotope's tabulated quadrupole moment Q (Stone, IAEA, INDC(NDS)-0833, 2021). A site's number counts its element's sites in the structure's order.", "The gradient at Ni is less sure than the known error says. In our repeats of gradients over 0.3 × 10²¹ V/m² that passed our other checks, our DFT code's and VASP's sizes differed by over a quarter at 17 of 48 sites of Ni and 12 of 44 of Ir, against 4% of all others.", "The gradients are those of the magnetic state, whose order, uneven filling of the orbitals or slight distortion can give a site a gradient or an asymmetry that the structure's symmetry forbids. Where it makes a site's atoms differ, the largest is given. An NQR line leaves out the hyperfine field of that order, which would split it.", "The remaining notes are on the crystal's structure and ground state.", "In our tests on oxides, the gap in r²SCAN with a U missed measured ones by 0.5 eV on average, and was about as often too wide as too narrow.", "r²SCAN+U can choose the wrong magnetic order, or give one to a crystal that really has none."], "caution": "Some of these results are doubtful; see the notes after them.", "structure": {"cell": {"a": 8.412, "c": 4.207}, "sites": [["Mg", "2e", 0, 0.5, 0.5], ["Mg", "4k", 0.2495, 0.2495, 0.5], ["Mg", "4l", 0.2489, 0, 0], ["Mg", "4n", 0.2499, 0.5, 0], ["Ni", "1b", 0, 0, 0.5], ["Co", "1d", 0.5, 0.5, 0.5], ["O", "1a", 0, 0, 0], ["O", "1c", 0.5, 0.5, 0], ["O", "2f", 0, 0.5, 0], ["O", "4j", 0.25, 0.25, 0], ["O", "4m", 0.2506, 0, 0.5], ["O", "4o", 0.2468, 0.5, 0.5]], "relaxed_in": "r²SCAN+U (U = 2.4 eV on Ni and 2.3 eV on Co)", "starting_structure": "a calculated one from the Materials Project"}, "values": {"sites": {"Mg1": {"Vzz_1e21_V_per_m2": 0.25, "asymmetry": 0.96, "isotope": "25Mg", "quadrupole_coupling_size_MHz": 1.19, "highest_NQR_line_MHz": 0.317}, "Mg2": {"Vzz_1e21_V_per_m2": 0.105, "asymmetry": 0.07, "isotope": "25Mg", "quadrupole_coupling_size_MHz": 0.505, "highest_NQR_line_MHz": 0.151}, "Mg3": {"Vzz_1e21_V_per_m2": -0.043, "asymmetry": 0.37, "isotope": "25Mg", "quadrupole_coupling_size_MHz": 0.209, "highest_NQR_line_MHz": 0.061}, "Mg4": {"Vzz_1e21_V_per_m2": -0.058, "asymmetry": 0.17, "isotope": "25Mg", "quadrupole_coupling_size_MHz": 0.279, "highest_NQR_line_MHz": 0.083}, "Ni": {"Vzz_1e21_V_per_m2": 0.33, "asymmetry": 0.0, "isotope": "61Ni", "quadrupole_coupling_size_MHz": 1.28, "highest_NQR_line_MHz": 0.638}, "Co": {"Vzz_1e21_V_per_m2": 10.8, "asymmetry": 0.11, "Vzz_axis": "at 55° to its shortest bond (to O)", "isotope": "59Co", "quadrupole_coupling_size_MHz": 109, "highest_NQR_line_MHz": 23.4}, "O1": {"Vzz_1e21_V_per_m2": 5.05, "asymmetry": 0.0, "isotope": "17O", "quadrupole_coupling_size_MHz": 3.13, "highest_NQR_line_MHz": 0.938}, "O2": {"Vzz_1e21_V_per_m2": 3.69, "asymmetry": 0.34, "isotope": "17O", "quadrupole_coupling_size_MHz": 2.28, "highest_NQR_line_MHz": 0.67}, "O3": {"Vzz_1e21_V_per_m2": 0.093, "asymmetry": 0.92, "isotope": "17O", "quadrupole_coupling_size_MHz": 0.057, "highest_NQR_line_MHz": 0.015}, "O4": {"Vzz_1e21_V_per_m2": -0.115, "asymmetry": 0.94, "isotope": "17O", "quadrupole_coupling_size_MHz": 0.071, "highest_NQR_line_MHz": 0.019}, "O5": {"Vzz_1e21_V_per_m2": 2.47, "asymmetry": 0.04, "isotope": "17O", "quadrupole_coupling_size_MHz": 1.53, "highest_NQR_line_MHz": 0.458}, "O6": {"Vzz_1e21_V_per_m2": 1.71, "asymmetry": 0.3, "isotope": "17O", "quadrupole_coupling_size_MHz": 1.06, "highest_NQR_line_MHz": 0.313}}}, "ground_state": {"method": "r²SCAN+U", "program": "our DFT code", "energy_above_hull_meV_per_atom": 1, "magnetic_order": "antiferromagnetic"}, "notes_on_the_results": {"notes": ["By Löwdin's projections, Co's d orbitals hold 7.29 electrons, and dxy + dx²−y² − (dxz + dyz)/2 − dz² is +0.41, with z along the axis of Vzz. These counts move charge from anions to cations, so they compare only between sites with like neighbours, and to about 0.03 electron. A positive imbalance makes Vzz more positive, but uneven p orbitals, which aren't counted, often outweigh it.", "Where the asymmetry is near 1, Vzz's sign and axis say little.", "The remaining notes are on the crystal's structure and ground state.", "The electrons with a U may settle in several states, and this is the lowest that a search found in this cell."]}, "run_times": {"this_property": ["Our DFT code, r²SCAN+U single point with electric field gradients (64 atoms, 96 k-points, spin-polarised): 86 s on 16 vCPUs (AMD EPYC).", "Our DFT code, r²SCAN+U single point (64 atoms, 96 k-points, spin-polarised): 1.8 min on 16 vCPUs (AMD EPYC).", "Together these used 52 vCPU-minutes."]}}